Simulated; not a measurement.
{"formula": "Fe2Cu2Al3", "space_group": "Cmmm", "property": "magnetic ground state among collinear orders", "method": {"name": "r²SCAN", "program": "dft", "known_error": "On metals of V to Ni other than oxides and halides in our tests, it told rightly whether a magnet has a net moment or is an antiferromagnet in 82 of 96, made strong magnets' net moments 14% too large on average, and gave moments to 13 of 22 that have no magnetic order. Its competing phases and elements may have used any of our builds. Put on one zero, their energies agreed within 0.13 meV per atom in nine of ten, but about one magnetic run in fifty ended in another state."}, "notes": ["The moments are spins alone, and a site's is that within a sphere whose radius is about 0.4 of its atom's shortest bond.", "r²SCAN puts the magnetic metals Cr, Fe and Co too low in energy beside many of their compounds, so one that has been made can seem unstable, most of all where that element is among its competing phases.", "Plain r²SCAN's moments in the antiferromagnetic metals that we tested were about right where the measured ones are large, but 1 to 2 μB too high where those are about 2 μB or less. Plain r²SCAN also gives moments, small or large, to many metals that have no magnetic order."], "caution": "Some of these results are doubtful; see the notes after them.", "structure": {"cell": {"a": 3.882, "b": 17.705, "c": 2.608}, "sites": [["Fe", "4i", 0, 0.0689, 0], ["Cu", "4i", 0, 0.2098, 0], ["Al", "2c", 0.5, 0, 0.5], ["Al", "4j", 0, 0.3474, 0.5]], "relaxed_in": "r²SCAN", "starting_structure": "a calculated one from the Alexandria database"}, "values": {"magnetic_order": "antiferromagnetic", "kind_of_order_is_decided_in_this_method": true, "net_moment_μB_per_formula_unit": 0.0, "site_moments_μB": {"Fe": [2.54, -2.54]}, "list_of_orders": [{"order": "the ground state's order (spins opposed in none of the Fe–Fe pairs at 2.44 Å, none at 2.61 Å and all at 3.88 Å)", "energy_meV_per_magnetic_atom": -115}, {"order": "parallel spins", "energy_meV_per_magnetic_atom": 0}, {"order": "spins opposed in all of the Fe–Fe pairs at 2.44 Å, none at 2.61 Å and all at 3.88 Å", "energy_meV_per_magnetic_atom": 74}, {"order": "spins opposed in none of the Fe–Fe pairs at 2.44 Å, all at 2.61 Å and all at 3.88 Å", "energy_meV_per_magnetic_atom": 158}]}, "ground_state": {"method": "r²SCAN", "program": "dft", "energy_above_hull_meV_per_atom": 46}, "notes_on_the_results": {"notes": ["By their coarse meshes of k-points, the list's energies can be several meV off.", "The crystal's relaxation moved far from the starting structure.", "Spins are parallel out to 3.57 Å, and opposed in all of the Fe–Fe pairs at 3.88 Å and in all at 4.58 Å. The spins form alternating (110) layers, 3.8 Å apart.", "This is the lowest state found from 31 collinear starts. The list's distances and energies, per Fe, are from rougher runs with fewer k-points, on one structure close to the final one. With the two compared states relaxed and with the full k-points, this state lies 118 meV per Fe below parallel spins. The list leaves out further states, from +175 up."]}}